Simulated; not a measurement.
{"formula": "Na2LiBe2H7", "space_group": "P-42_1m", "property": "refractive index and optical absorption", "method": {"name": "r²SCAN by independent particles, moved to HSE06's gap, without excitons, local fields, phonons or spin–orbit coupling", "program": "dft", "known_error": "In our tests on 54 crystals with direct gaps over 1.2 eV, it missed the refractive index measured below the gap by 3% on average, while Abbe numbers were about a quarter too high, and absorption near the edge was often only half the measured."}, "notes": ["Coordinates of k are in the reciprocal axes of the conventional cell.", "The remaining notes are on the crystal's structure and ground state.", "The gap in r²SCAN is typically 20 to 30% too narrow, by our tests."], "structure": {"cell": {"a": 7.209, "c": 4.667}, "sites": [["Na", "4e", 0.1648, 0.6648, 0.4885], ["Li", "2a", 0, 0, 0], ["Be", "4e", 0.3661, 0.8661, 0.0675], ["H", "2c", 0, 0.5, 0.8229], ["H", "4e", 0.3578, 0.8578, 0.7649], ["H", "8f", 0.0742, 0.1999, 0.7898]], "relaxed_in": "r²SCAN", "starting_structure": "a guess, made by putting other elements into another crystal's structure, and relaxing or resizing it with learned potentials"}, "values": {"refractive_index_at_long_wavelengths": 1.64, "electronic_permittivity": 2.69, "refractive_index_at_589_nm": 1.67, "refractive_index_at_589_nm_by_polarisation": {"across c": 1.68, "along c": 1.66}, "birefringence_at_long_wavelengths": 0.02, "birefringence_at_589_nm": 0.022, "abbe_number": 30, "onset_of_direct_absorption_at_1_per_μm_eV": 6.45, "onset_above_band_gap_eV": 0.5, "onset_of_direct_absorption_at_10_per_μm_eV": 6.55, "direct_absorption_at_589_nm_per_μm": 0, "efficiency_of_an_ideal_solar_cell_0.5_μm_thick_by_direct_absorption_percent": 0.0}, "ground_state": {"method": "r²SCAN", "program": "dft", "energy_above_hull_meV_per_atom": 0, "magnetic_order": "none"}, "notes_on_the_results": {"notes": ["Every transition is moved up by 0.61 eV, which makes the least direct gap 6.11 eV, as in HSE06. The band gap in HSE06 is 5.94 eV, and without phonons nothing is absorbed between the two.", "The transition across r²SCAN's least direct gap, at a point near k = (0.08, 0, 0), is forbidden or nearly so: its Kane energy 2|p|²/m is under 0.01 eV. The first transition at that point whose mean Kane energy is 1 eV or more lies 1.16 eV higher.", "Direct absorption that is under 1 per μm, but can still matter in a thick piece, begins at the least direct gap of 6.11 eV.", "The polarisations' onsets lie close together: their spread, from where one reaches 1 per μm to where all do, is 0.01 eV.", "Up to 13 eV, the mean ε₂, smoothed by 0.1 eV, has peaks of 6.2 at 7.4 eV and 5.6 at 8.3 eV.", "The onsets share the error of HSE06's gap. In our tests on crystals other than halides to which it gave 4 to 6 eV, HSE06 missed 14 measured band gaps by 0.4 eV on average, nearly always too narrow, and 28 edges of absorption by as much, either way."]}, "run_times": {"this_property": ["HSE06 single point with band energies (24 atoms, 36 k-points, bands at 7 k-points): 25 s on 16 vCPUs (Intel Xeon).", "r²SCAN single point with independent-particle optics (24 atoms, 72 k-points, 36-point k-mesh for the optics, 95 bands, k·p interpolation between the k-points): 33 s on 4 vCPUs (AMD EPYC).", "r²SCAN single point with independent-particle optics (24 atoms, 72 k-points, 1 k-point for the optics, 43 empty bands): 12 s on 4 vCPUs (AMD EPYC).", "Together these used 9.7 vCPU-minutes."]}}